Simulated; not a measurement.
{"formula": "Rb3MnIn3Br8", "space_group": "R-3m", "property": "effective masses", "method": {"name": "r²SCAN+U+rVV10 without spin–orbit coupling or phonons, as the bare bands' conductivity masses, averaged over each edge's carriers at 300 K", "program": "The DFT code and BoltzTraP2 26.3.1", "known_error": "We have no test on magnets, whose masses depend strongly on the functional and the U."}, "notes": ["A carrier's mass is the harmonic mean over directions.", "The distance to the next band is the least at one k-point, among the states within 0.1 eV of the edge.", "A density-of-states mass is that of one band with both spins which would hold as many carriers.", "Spin–orbit coupling on its heavy atoms can change the masses markedly.", "The moments are held in their order, which a real crystal may have lost at 300 K. Another order, even of nearly the same energy, can halve or double a heavy mass.", "These masses can depend strongly on the U, and with the same U two codes differed by a quarter in one of our tests. Real carriers in such a crystal may hop as small polarons, which are left out.", "Coordinates of k are in the reciprocal axes of the conventional cell.", "The remaining notes are on the crystal's structure and ground state.", "In our tests on five chlorides and bromides, the gap in r²SCAN with a U was up to 1.5 eV too narrow.", "r²SCAN+U+rVV10 can choose the wrong magnetic order, or give one to a crystal that really has none."], "caution": "The crystal's structure or ground state is in some doubt; see the notes after the results.", "structure": {"cell": {"a": 9.289, "c": 23.287}, "sites": [["Rb", "9d", 0.5, 0, 0.5], ["Mn", "3a", 0, 0, 0], ["In", "9e", 0.5, 0, 0], ["Br", "6c", 0, 0, 0.2529], ["Br", "18h", 0.1398, 0.8602, 0.0671]], "relaxed_in": "r²SCAN+U+rVV10 (U = 1.7 eV on Mn)", "starting_structure": "a calculated one from the Alexandria database"}, "values": {"electron_mass_mₑ": 0.64, "electron_masses_by_direction_mₑ": {"in the ab plane": 0.49, "along c": 1.7}, "electron_density_of_states_mass_mₑ": 0.51, "effective_density_of_conduction_states_at_300_K_per_cm3": 9.2e+18, "conduction_bottom_at": "zone-boundary point k = (0, 0, 1.5)", "distance_to_the_next_conduction_band_of_its_spin_eV": 0.47, "distance_to_the_conduction_bottom_of_the_other_spin_eV": 0.04, "hole_mass_mₑ": 1.8, "hole_masses_by_direction_mₑ": {"in the ab plane": 1.3, "along c": 7.6}, "hole_density_of_states_mass_mₑ": 5.1, "effective_density_of_valence_states_at_300_K_per_cm3": 2.9e+20, "valence_top_at": "zone-boundary point k = (0.5, 0, 0.5)", "distance_to_the_next_valence_band_of_its_spin_eV": 0.0, "distance_to_the_valence_top_of_the_other_spin_eV": 0.01}, "ground_state": {"method": "r²SCAN+U+rVV10", "program": "dft", "energy_above_hull_meV_per_atom": 76, "magnetic_order": "ferromagnetic", "kind_of_order_is_decided_in_this_method": false}, "notes_on_the_results": {"notes": ["The remaining notes are on the crystal's structure and ground state.", "The magnetic order is undecided, since the lowest states are too close to rank with confidence. The spins lie 9.3 Å or more apart and hardly couple, so they would be paramagnetic at all but the lowest temperatures."]}, "run_times": {"this_property": ["r²SCAN+U+rVV10 single point with band energies, 6 runs (15 atoms, 4×4×4 k-mesh, spin-polarised): from 19 s (bands at 16 k-points) to 88 s (bands at 320 k-points) on 16 vCPUs, summing to 6.0 min.", "BoltzTraP2, band interpolation and Boltzmann transport (15 atoms, 8 bands, 612 irreducible k-points): 11 s on 4 vCPUs (AMD EPYC).", "Together these used 96 vCPU-minutes."]}}